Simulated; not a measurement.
{"formula": "K2CaPu3O12", "space_group": "C2/m", "property": "refractive index and optical absorption", "method": {"name": "r²SCAN by independent particles, moved to HSE06's gap, without excitons, local fields, phonons or spin–orbit coupling", "program": "dft", "known_error": "We have no test on magnets, and in our tests on 54 other crystals with direct gaps over 1.2 eV, it missed the refractive index measured below the gap by 3% on average."}, "notes": ["Spin–orbit coupling, which is left out, splits a partly filled f shell, and may change the gap and this spectrum markedly.", "The onsets share the error of HSE06's gap. We have no test on such magnets, and in our tests on four magnetic dioxides of actinides HSE06 missed the measured gap by 0.3 eV on average.", "Coordinates of k are in the reciprocal axes of the conventional cell.", "The remaining notes are on the crystal's structure and ground state.", "A partly filled 5f shell has several states in r²SCAN, and a calculation can end in one that is up to 0.1 eV per atom above the lowest, with another gap and another ranking of the magnetic orders. An order of the 5f electrons can distort a crystal far more here than it really does: in our tests it strained a cubic one by 3.5%.", "r²SCAN puts the filled 5f levels of plutonium too high and the empty ones too low, so the real gap may be much wider than r²SCAN's, as it was by 1.5 to 2 eV in our tests of three dioxides.", "With spin–orbit coupling a gap in r²SCAN is usually too narrow, so it needn't be nearer the real one than the gap without.", "r²SCAN can choose the wrong magnetic order, or give one to a crystal that really has none."], "caution": "Some of these results are doubtful; see the notes after them.", "values": {"refractive_index_at_long_wavelengths": 2.12, "electronic_permittivity": 4.48, "refractive_index_at_589_nm": 2.25, "refractive_index_at_589_nm_by_polarisation": {"at 28° from c": 2.12, "along b": 2.3, "at 57° from a": 2.33}, "birefringence_at_long_wavelengths": 0.114, "birefringence_at_589_nm": 0.216, "abbe_number": null, "onset_of_direct_absorption_at_1_per_μm_eV": 2.64, "onset_above_band_gap_eV": 0.03, "onset_of_direct_absorption_at_10_per_μm_eV": 2.98, "direct_absorption_at_589_nm_per_μm": 0, "efficiency_of_an_ideal_solar_cell_0.5_μm_thick_by_direct_absorption_percent": 9.1}, "structure": {"cell": {"a": 11.644, "b": 7.833, "c": 7.179, "beta": 118.51}, "sites": [["K", "4i", 0.4095, 0, 0.6918], ["Ca", "2a", 0, 0, 0], ["Pu", "2c", 0, 0, 0.5], ["Pu", "4e", 0.25, 0.25, 0], ["O", "4i", 0.1576, 0, 0.5228], ["O", "4i", 0.3241, 0, 0.0073], ["O", "8j", 0.0624, 0.1828, 0.7723], ["O", "8j", 0.1967, 0.1854, 0.1904]], "relaxed_in": "r²SCAN", "starting_structure": "a calculated one from the Alexandria database"}, "ground_state": {"method": "r²SCAN", "program": "dft", "energy_above_hull_meV_per_atom": 36, "magnetic_order": "ferromagnetic", "kind_of_order_is_decided_in_this_method": false}, "notes_on_the_results": {"notes": ["Every transition is moved up by 1.50 eV, which makes the least direct gap 2.64 eV, as in HSE06. The band gap in HSE06 is 2.60 eV, and without phonons nothing is absorbed between the two.", "The transition across r²SCAN's least direct gap, at the zone-boundary point k = (1, 0, 0), is weak: its Kane energy 2|p|²/m is 0.08 eV, as a mean over polarisations. That is summed over the 2 transitions within about 0.03 eV of the lowest. No transition at that point up to 3.0 eV higher has a mean Kane energy of 1 eV.", "Some polarisation reaches 1 per μm at 2.64 eV, and at 3.47 eV all of them do, a spread of 0.83 eV. The first polarisation lies at 50° from a and the last at 29° from a, 78° apart.", "Up to 10 eV, the mean ε₂, smoothed by 0.1 eV, has 5 peaks, of which the lowest in energy and the most prominent are 1.2 at 3.1 eV, 4.1 at 4.0 eV, 3.5 at 7.9 eV and 2.8 at 9.5 eV.", "The mean index rises by 0.1714 from 656 to 486 nm, for an Abbe number of 7.3, which doesn't count, since the crystal absorbs at or near those wavelengths.", "Sunlight (AM1.5G) offers 5.0 mA/cm² above the band gap of 2.60 eV, of which a film 500 nm thick on a mirror, with no reflection at its front, absorbs 4.3. With only the radiative loss of a perfect absorber with that gap, a film's efficiency would be 9.1%. That is as uncertain as the absorption near the edge.", "The shift exceeds the gap that it corrects, so the strength of the absorption near the edge is uncertain. Where that absorption is strong, the index is uncertain too, even at long wavelengths. In a magnet one shift for all transitions is crude, and those within an ion's own shell, which colour many such crystals, are missing. With Pu, spin–orbit coupling could lower the edge by anything from almost nothing to about 1.2 eV, and no value from this spectrum is corrected for that. If p, d or f levels of Pu form a band edge, spin–orbit coupling mixes them, which can brighten a weak or forbidden transition, though not one that parity forbids, and can shrink the spread between polarisations. r²SCAN misplaces the f levels of Pu, so the transitions from or to them are unreliable.", "The remaining notes are on the crystal's structure and ground state.", "The crystal's relaxation began in space group R-3m with 18 atoms in the primitive cell, and didn't keep that symmetry.", "The ground state's moments on plutonium are the spins alone, without the orbital moments that spin–orbit coupling brings. The real moments on plutonium, and their order, may be quite different, or they may vanish.", "The magnetic order is undecided, since an order that lay near or below parallel spins in rougher runs has no final run on this structure."]}, "run_times": {"this_property": ["HSE06 single point with band energies, 2 runs (18 atoms, 3×3×3 k-mesh, bands at 7 k-points, spin-polarised): 6.7 to 9.5 min each on 16 vCPUs (Intel Xeon).", "PBEsol+U single point, 2 runs (18 atoms, 2×2×2 k-mesh, spin-polarised): 20 to 33 s each on 4 vCPUs (Intel Xeon).", "PBEsol+U search for the lowest filling of the orbitals (18 atoms, 2×2×2 k-mesh, spin-polarised, light settings): 91 s on 4 vCPUs (Intel Xeon).", "r²SCAN single point with independent-particle optics, 2 runs (18 atoms, 144 k-points, spin-polarised): 98 s (1 k-point for the optics, 66 empty bands) and 14 min (101 empty bands, k·p interpolation between the k-points) on 16 vCPUs (Intel Xeon).", "Together these used 8.7 vCPU-hours."]}}